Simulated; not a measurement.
{"formula": "AgZn2InTe4", "space_group": "I-42m", "property": "electric field gradients and quadrupole couplings", "method": {"name": "r²SCAN+rVV10", "program": "dft", "known_error": "In our tests on 74 crystals, 83 quadrupole couplings of various elements lay typically 10% from the measured ones, and within 25% four times in five, though small ones can be far off."}, "notes": ["The gradients are for atoms at rest. Vzz is the tensor's principal value of largest size. A coupling is the size of eQVzz/h, for the isotope's tabulated quadrupole moment Q (Stone, IAEA, INDC(NDS)-0833, 2021).", "Spin–orbit coupling is left out, which can move the gradients at and beside In and Te. In our tests it moved some heavy elements' by next to nothing, and Bi's in Bi₂Se₃ by over half.", "The remaining notes are on the crystal's structure and ground state.", "r²SCAN+rVV10 puts Cu's and Ag's filled d levels too high, so such a compound's gap is typically 0.6 to 1.1 eV too narrow, and can close.", "With spin–orbit coupling a gap in r²SCAN+rVV10 is usually too narrow, so it needn't be nearer the real one than the gap without."], "caution": "Some of these results are doubtful; see the notes after them.", "values": {"sites": {"Ag": {"Vzz_1e21_V_per_m2": -0.84, "asymmetry": 0.0}, "Zn": {"Vzz_1e21_V_per_m2": 0.92, "asymmetry": 0.0, "isotope": "67Zn", "quadrupole_coupling_size_MHz": 2.73, "highest_NQR_line_MHz": 0.818}, "In": {"Vzz_1e21_V_per_m2": -2.57, "asymmetry": 0.0, "Vzz_axis": "along c", "isotope": "115In", "quadrupole_coupling_size_MHz": 47.9, "highest_NQR_line_MHz": 7.98}, "Te": {"Vzz_1e21_V_per_m2": -17.9, "asymmetry": 0.97}}}, "structure": {"cell": {"a": 6.259, "c": 12.528}, "sites": [["Ag", "2a", 0, 0, 0], ["Zn", "4d", 0, 0.5, 0.25], ["In", "2b", 0, 0, 0.5], ["Te", "8i", 0.2472, 0.2472, 0.1335]], "relaxed_in": "r²SCAN+rVV10", "starting_structure": "a calculated one from the Materials Project"}, "ground_state": {"method": "r²SCAN+rVV10", "program": "dft", "energy_above_hull_meV_per_atom": 10, "magnetic_order": "none"}, "notes_on_the_results": {"notes": ["By Löwdin's projections, In's p orbital along the axis of Vzz holds 0.61 electrons, and the two across it 0.57 each on average. These counts move charge from anions to cations, so they compare only between sites with like neighbours, and to about 0.03 electron. So small an imbalance says little about the gradient.", "Where the asymmetry is near 1, Vzz's sign and axis say little."]}, "run_times": {"this_property": ["r²SCAN+rVV10 single point with electric field gradients (8 atoms, 147 k-points): 37 s on 4 vCPUs (AMD EPYC).", "r²SCAN+rVV10 single point (8 atoms, 147 k-points): 40 s on 4 vCPUs (AMD EPYC).", "Together these used 5.1 vCPU-minutes."]}}